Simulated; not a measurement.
{"formula": "Cu2GeSe3", "space_group": "Cmc2_1", "property": "spin–orbit splittings at the band edges", "method": {"name": "r²SCAN with spin–orbit coupling", "program": "dft", "known_error": "In our tests on 11 semiconductors with no atom heavier than tellurium, r²SCAN's split-off energies were typically 5% under the measured ones (in Carrier and Wei, arXiv:cond-mat/0403409), while its gaps are usually too narrow, and its spin splittings have had only one test against measurement (Sakano et al., arXiv:1205.3005)."}, "notes": ["The bands, and so the gap, were made self-consistent with spin–orbit coupling, with no atom moved.", "Coordinates of k are in the reciprocal axes of the conventional cell.", "The remaining notes are on the crystal's structure and ground state.", "r²SCAN puts Cu's and Ag's filled d levels too high, so such a compound's gap is typically 0.6 to 1.1 eV too narrow, and can close."], "caution": "Some of these results are doubtful; see the notes after them.", "structure": {"cell": {"a": 11.727, "b": 6.79, "c": 6.499}, "sites": [["Cu", "8b", 0.1657, 0.1648, 0], ["Ge", "4a", 0, 0.3266, 0.4778], ["Se", "4a", 0, 0.328, 0.8629], ["Se", "8b", 0.1687, 0.167, 0.3691]], "relaxed_in": "r²SCAN", "starting_structure": "a calculated one from the Open Quantum Materials Database"}, "values": {"r²SCAN_gap_without_the_coupling_eV": 0.15, "r²SCAN_gap_with_the_coupling_eV": 0.11, "valence_top_at": "near k = (0, 0.03, 0)", "conduction_bottom_at": "near k = (0.02, 0, 0)", "valence_spin_splitting_meV": 38, "valence_spin_splitting_coefficient_α_eV_Å": 1.4, "conduction_spin_splitting_meV": 22, "conduction_spin_splitting_coefficient_α_eV_Å": 1.1}, "measured": ["Measured on Cu2GeSe3 (monoclinic): band gap 0.78 eV.", "Measured on Cu2GeSe3 (Imm2): band gap 0.78 eV.", "Measured on Cu2GeSe3 (Imm2): band gap 0.78 eV (direct)."], "ground_state": {"method": "r²SCAN", "program": "dft", "energy_above_hull_meV_per_atom": 23, "magnetic_order": "none"}, "notes_on_the_results": {"notes": ["r²SCAN's gap with the coupling, 0.11 eV, is well under HSE06's with spin–orbit coupling, 0.70, which can make the spin splittings many times too large.", "Without the coupling, the valence edge at Γ has three levels within 85 meV. With it, the second pair of levels there lies 74 meV lower than the first, and the third 171 meV lower. The closest fit to one threefold level has a split-off energy of 119 meV. That doesn't count as a value, since the coupling may have carried them past the other edge.", "Without the coupling, the conduction edge isn't a threefold level that lies clear of the other bands, so it gets no split-off energy.", "Spins at the valence edge: the band's two branches lie 38 meV apart. The edge lies 0.026 Å⁻¹ from Γ, where time reversal makes them meet, and 18 meV higher than the band there. Near Γ they part by 2αk, with a linear coefficient α of 1.35 eV Å along [0 1 0], 0.57 along [1 0 0], and next to nothing at right angles to both. The spins mix Rashba's pattern with Dresselhaus's. Their component along any one axis makes up at most 90% of their squared length, with each direction of k weighted by its splitting squared. But the spin–orbit field that splits the branches keeps less to one axis than the spins do, since they follow it more fully along some axes than along others. The field's share, which is the largest α² over the sum of α² along α's three principal axes, is 85%, and counts as the overall share. Rashba's pattern makes up 81% of the spins' squared length, with the same weights.", "Spins at the conduction edge: the band's two branches lie 22 meV apart. The edge lies 0.011 Å⁻¹ from Γ, where time reversal makes them meet, and 4.4 meV lower than the band there. Near Γ they part by 2αk, with a linear coefficient α of 1.05 eV Å along [1 0 0], 0.47 along [0 1 0], and next to nothing at right angles to both. The spins circle round the point at right angles to k, in Rashba's pattern. Their component along any one axis makes up at most 84% of their squared length, with each direction of k weighted by its splitting squared. Rashba's pattern makes up 87% of the spins' squared length, with the same weights.", "The remaining notes are on the crystal's structure and ground state.", "Another structure of this formula, a measured one (COD 2108771) in space group Cc, lies 11 meV per atom below the crystal."]}, "run_times": {"this_property": ["r²SCAN+SOC single point with band energies (12 atoms, 72 k-points, with a search for the band edges over many further k-points): 34 s on 16 vCPUs (AMD EPYC)."]}}